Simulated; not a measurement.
{"formula": "Y3GaN", "space_group": "Cmcm", "property": "magnetic ground state among collinear orders", "method": {"name": "r²SCAN", "program": "dft", "known_error": "On metals with no moment on V to Ni or in an f shell in our tests, it told rightly whether a magnet has a net moment or is an antiferromagnet in 4 of 7, gave moments to 7 of 18 that have no magnetic order, and made weak magnets' moments several times too large. Its competing phases and elements may have used any of our builds. Put on one zero, their energies agreed within 0.13 meV per atom in nine of ten, but about one magnetic run in fifty ended in another state."}, "notes": ["The moments are spins alone, and a site's is that within a sphere whose radius is about 0.4 of its atom's shortest bond.", "A label such as Y1 counts that element's sites, in the structure's order."], "caution": "Some of these results are doubtful; see the notes after them.", "values": {"magnetic_order": "antiferromagnetic", "kind_of_order_is_decided_in_this_method": true, "net_moment_μB_per_formula_unit": 0.0, "site_moments_μB": {"Y1": [0.08, -0.08], "Y2": [0.06, -0.06], "N": [0.01, -0.01]}, "list_of_orders": [{"order": "spins opposed in all of the Y2–Y2 pairs at 3.27 Å, none at 3.61 Å, none at 3.73 Å, all at 4.87 Å and all of the Y1–Y1 pairs at 4.93 Å", "energy_meV_per_magnetic_atom": -4.0}, {"order": "spins opposed in half of the Y2–Y2 pairs at 3.27 Å, none at 3.61 Å, half at 3.73 Å, half at 4.87 Å and half of the Y1–Y1 pairs at 4.93 Å", "energy_meV_per_magnetic_atom": -3.2}, {"order": "the ground state's order (spins opposed in none of the Y2–Y2 pairs at 3.27 Å, none at 3.61 Å, all at 3.73 Å, none at 4.87 Å and none of the Y1–Y1 pairs at 4.93 Å)", "energy_meV_per_magnetic_atom": -3.1}, {"order": "parallel spins", "energy_meV_per_magnetic_atom": 0}]}, "structure": {"cell": {"a": 3.613, "b": 12.556, "c": 9.487}, "sites": [["Y", "4c", 0, 0.0528, 0.25], ["Y", "8f", 0, 0.3752, 0.051], ["Ga", "4c", 0, 0.7441, 0.25], ["N", "4a", 0, 0, 0]], "relaxed_in": "r²SCAN", "starting_structure": "a calculated one from the Alexandria database"}, "ground_state": {"method": "r²SCAN", "program": "dft", "energy_above_hull_meV_per_atom": 39}, "notes_on_the_results": {"notes": ["By their coarse meshes of k-points, the list's energies can be several meV off.", "The crystal lies 39 meV per atom above another structure of this formula, one from OQMD in space group Pm-3m.", "Spins are parallel out to 3.61 Å, and opposed in all of the Y2–Y2 pairs at 3.75 Å and in none at 3.78 Å. The pairs that N bridges at over 140° are Y–N–Y at 4.88 Å (180°) and 4.93 Å (180°), all parallel. Each spin is spread over several atoms or lies between them. The spin density's absolute value adds up to 0.89 μB per formula unit, and the moments within atomic spheres, without their signs, to 0.21. The state that counts as parallel spins has a net moment of 0.81 μB per formula unit. DFT often gives a metal weak moments that the real one lacks, so this one's may not be real.", "This is the lowest state found from 11 collinear starts. The list's distances and energies, per Y, are from rougher runs with fewer k-points, on the structure relaxed from parallel spins. With the two compared states relaxed and with the full k-points, this state lies 5.2 meV per Y below parallel spins. Most of the moment lies outside the spheres of the atoms that count as magnetic, so these energies aren't couplings between those atoms' spins. The list leaves out the starts that lost their opposed spins, or that were compared only on other k-points, and some higher states. With the full k-points, the start that is lowest in the list ends 0.4 meV per Y above this order, before either is relaxed. On the structure relaxed from parallel spins, this order lies 4.7 meV per Y below them with the full k-points, and 4.7 below them with a finer mesh.", "Another opposed order of its spins, which wasn't relaxed, may lie as low, and would have somewhat different moments and bands."]}}